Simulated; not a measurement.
{"formula": "Mg2GeO4", "space_group": "Fddd", "property": "band gap", "method": {"name": "HSE06, without phonons or spin–orbit coupling, but for the values that name the coupling", "program": "dft", "known_error": "In our tests on crystals other than halides to which it gave 4 to 6 eV, HSE06 missed 14 measured band gaps by 0.4 eV on average, nearly always too narrow, and 28 edges of absorption by as much, either way."}, "notes": ["HSE06's band edges were sought on its k-mesh, at points where the ground state's bands lie at or near their edges, and where its own levels pointed to a narrower gap. So a place that symmetry doesn't fix is usually taken from those bands, and is only rough.", "Coordinates of k are in the reciprocal axes of the conventional cell."], "values": {"band_gap_eV": 4.99, "gap_type": "indirect", "valence_top_at": "near k = (0, 0, 0.43)", "conduction_bottom_at": "Γ", "least_direct_gap_eV": 5.02, "least_direct_gap_at": "Γ", "band_gap_with_spin_orbit_eV": 4.99}, "measured": ["Measured on Mg2GeO4 (spinel, Fd-3m): optical gap 5.1 eV (film, spectroscopic ellipsometry)."], "structure": {"origin_choice": 2, "cell": {"a": 5.995, "b": 9.602, "c": 10.804}, "sites": [["Mg", "16f", 0.125, 0.4314, 0.125], ["Ge", "8a", 0.125, 0.125, 0.125], ["O", "32h", 0.0343, 0.2529, 0.4572]], "relaxed_in": "r²SCAN", "starting_structure": "a calculated one from the Alexandria database"}, "ground_state": {"method": "r²SCAN", "program": "dft", "energy_above_hull_meV_per_atom": 127, "band_gap_eV": 3.95, "magnetic_order": "none"}, "notes_on_the_results": {"notes": ["At their nearest, the two edges' k-points lie 0.25 Å⁻¹ apart.", "Spin–orbit coupling doesn't change the gap in r²SCAN on this structure, and so is taken not to change HSE06's.", "The remaining notes are on the crystal's structure and ground state.", "The crystal lies 127 meV per atom above another structure of this formula, a measured one (COD 9010486) in space group Fd-3m."]}, "run_times": {"this_property": ["HSE06 single point with band energies (14 atoms, 32 k-points, bands at 2 k-points): 13 s on 16 vCPUs (AMD EPYC).", "r²SCAN+SOC single point with band energies (14 atoms, 4×4×4 k-mesh, with a search for the band edges over many further k-points): 8 s on 16 vCPUs (AMD EPYC).", "Together these used 5.6 vCPU-minutes.", "Of these, the runs added for a study of the band edges with spin–orbit coupling (methods run: r²SCAN+SOC) used 2.1 vCPU-minutes.", "A calculation may also rest on runs that weren't added for it."]}}